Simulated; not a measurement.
{"formula": "Ba2MgSnTe5", "space_group": "Cmc2_1", "property": "relaxed structure and formation energy", "method": {"name": "r²SCAN+rVV10", "program": "dft"}, "notes": ["A learned potential took the relaxation's first steps, and DFT finished it. No distortion of lower symmetry was looked for, except any that an order of spins or orbitals brings, so the crystal may be unstable against one.", "The values with spin–orbit coupling rest on a further run, with no atom moved. All the others leave it out. The states at the Fermi level that it has with the coupling are averaged over about 0.1 eV.", "The hull is built from a list of measured and predicted phases of these elements, in the same method. Most of those were relaxed by a learned potential and then loosely by DFT, which in a few left the potential's cell as it was.", "A label such as Ba1 counts that element's sites, in the structure's order.", "The formation energy is relative to bcc Ba, hcp Mg, grey Sn and trigonal Te.", "Our list of phases has no other structure of this formula, so none was compared."], "caution": "Some of these results are doubtful; see the notes after them.", "structure": {"cell": {"a": 4.453, "b": 21.295, "c": 13.623}, "sites": [["Ba", "4a", 0, 0.1249, 0], ["Ba", "4a", 0, 0.1272, 0.3769], ["Mg", "4a", 0, 0.2284, 0.7241], ["Sn", "4a", 0, 0.4329, 0.1375], ["Te", "4a", 0, 0.0356, 0.7571], ["Te", "4a", 0, 0.2913, 0.3568], ["Te", "4a", 0, 0.3113, 0.0696], ["Te", "4a", 0, 0.3566, 0.6895], ["Te", "4a", 0, 0.4959, 0.9615]], "relaxed_in": "r²SCAN+rVV10", "before_relaxation": {"source": "a calculated one from the Alexandria database", "space_group": "Cmc2_1", "cell": {"a": 4.51, "b": 21.82, "c": 13.648}, "sites": [["Ba", "4a", 0, 0.1236, 0], ["Ba", "4a", 0, 0.1278, 0.3779], ["Mg", "4a", 0, 0.2274, 0.726], ["Sn", "4a", 0, 0.4333, 0.1417], ["Te", "4a", 0, 0.0346, 0.7627], ["Te", "4a", 0, 0.29, 0.3607], ["Te", "4a", 0, 0.3127, 0.0737], ["Te", "4a", 0, 0.3534, 0.6898], ["Te", "4a", 0, 0.495, 0.9621]]}}, "values": {"formation_energy_eV_per_atom": -1.217, "energy_above_hull_meV_per_atom": 38, "cohesive_energy_eV_per_atom": 3.69, "band_gap_eV": 0.09, "gap_is_direct": false, "least_direct_gap_eV": 0.15, "density_g_per_cm3": 5.43, "volume_Å3_per_atom": 35.88, "magnetic_order": "none", "formation_energy_with_spin_orbit_eV_per_atom": -1.212, "band_gap_with_spin_orbit_eV": 0.0, "states_at_fermi_level_with_spin_orbit_per_eV_per_atom": 0.04, "dimensions_of_bonding": 3, "is_polar": true, "nearest_neighbours_Å": {"Sn–Te": 2.75, "Mg–Te": 2.77, "Ba–Te": 3.4}, "neighbours": {"Ba1 and Ba2": "8 Te at 3.40 to 4.08 Å [more Te from 4.89 Å]", "Mg": "5 Te (1 at 2.77, 2 at 2.90 and 2 at 3.18 Å) [MgTe₅ square pyramid]", "Sn": "4 Te (2 at 2.75 and 2 at 2.84 Å) [SnTe₄ tetrahedron, angles 100 to 115°]", "Te1": "2 Sn at 2.84 Å (103° apart) and 2 Ba at 3.82 and 3.83 Å", "Te2": "2 Mg at 2.90 Å (100° apart) and 3 Ba (2 at 3.46 and 1 at 3.51 Å)", "Te3": "1 Sn at 2.75 Å, 2 Mg at 3.18 Å and 3 Ba (2 at 3.68 and 1 at 4.08 Å)", "Te4": "1 Mg at 2.77 Å and 4 Ba (2 at 3.40 and 2 at 3.43 Å)", "Te5": "1 Sn at 2.75 Å and 4 Ba (2 at 3.58 and 2 at 3.63 Å)"}, "lowest_mixture_of_other_formulas": [{"formula": "Ba2SnTe5", "space_group": "Pnma", "share_of_atoms": 0.444, "formation_energy_eV_per_atom": -1.176, "structure_is_from": "the Materials Project"}, {"formula": "Ba2MgTe3", "space_group": "Pnma", "share_of_atoms": 0.333, "formation_energy_eV_per_atom": -1.759, "structure_is_from": "Alexandria"}, {"formula": "MgTe", "space_group": "P6_3mc", "share_of_atoms": 0.111, "formation_energy_eV_per_atom": -1.029, "structure_is_from": "the Materials Project"}, {"formula": "SnTe", "space_group": "Fm-3m", "share_of_atoms": 0.111, "formation_energy_eV_per_atom": -0.283, "structure_is_from": "the Materials Project"}], "energy_above_that_mixture_meV_per_atom": 38}, "notes_on_the_results": {"notes": ["With a gap as narrow as this crystal's, r²SCAN+rVV10 can put the wrong valley lowest, as it does in Ge.", "Through its 8 Te, Ba1 shares faces with 3 Ba, edges with 3 Ba and 3 Mg, and corners with 4 Ba, 2 Mg and 5 Sn. Through its 8 Te, Ba2 shares faces with 3 Ba, edges with 3 Ba, 3 Mg and 2 Sn, and corners with 4 Ba, 2 Mg and 2 Sn. Through its 5 Te, Mg shares edges with 6 Ba and 2 Mg, and corners with 4 Ba and 2 Sn. Through its 4 Te, Sn shares edges with 2 Ba, and corners with 7 Ba, 2 Mg and 2 Sn (Sn–Te–Sn 103°).", "No moments survive from a start with parallel spins.", "The band gap is indirect, from Γ to the zone-boundary point k = (0, 1, 0). At their nearest, the two edges' k-points lie 0.30 Å⁻¹ apart. The least direct gap lies at Γ. Here k is in the reciprocal axes of the conventional cell.", "With spin–orbit coupling any gap is at most 0.05 eV.", "In r²SCAN+rVV10, a gap as narrow as this crystal's is often half the real one, or less."], "on_the_method": {"known_error": "On compounds with a large volume per atom in our tests, it missed measured formation enthalpies by 0.06 eV per atom and volumes by 1.7% on average. Its competing phases and elements may have used any of our builds. Put on one zero, their energies agreed within 0.13 meV per atom in nine of ten, but about one magnetic run in fifty ended in another state."}}, "run_times": {"relaxation_and_ground_state": ["The learned potential PET-MAD, first guess at the structure, which DFT may not use (18 atoms): 15 s on 4 vCPUs (AMD EPYC).", "r²SCAN+rVV10 single point, 4 runs (18 atoms, 20 k-points): from 20 s (light settings) to 54 s (spin-polarised) on 4 vCPUs (AMD EPYC), summing to 2.2 min.", "r²SCAN+rVV10 relaxation, 2 runs (18 atoms, 81 k-points): 23 s (2 steps) and 60 s (9 steps) on 16 vCPUs (AMD EPYC).", "r²SCAN+rVV10 single point with band energies, 2 runs (18 atoms, 40 k-points): 22 s (bands at 18 k-points) and 47 s (bands at 67 k-points) on 16 vCPUs (AMD EPYC).", "r²SCAN+rVV10+SOC single point with band energies (18 atoms, 20 k-points, bands at 8 k-points): 35 s on 16 vCPUs (AMD EPYC).", "r²SCAN+rVV10+SOC single point with density of states (18 atoms, 60 k-points, 480-point k-mesh for the density of states): 15 min on 16 vCPUs (AMD EPYC).", "Together these used 5.0 vCPU-hours."]}}